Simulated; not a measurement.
{"formula": "ZrGeO4", "space_group": "I4_1/a", "property": "elastic stiffness", "method": {"name": "r²SCAN, from the stresses under strains of about 1% with the atoms relaxed, at 0 K", "program": "dft", "known_error": "In our tests of r²SCAN on semiconductors and insulators without moments, the bulk modulus was typically 6% from the measured one (167 crystals), and the shear modulus 4%, mostly too high (57)."}, "notes": ["The constants are the independent ones, in Voigt's notation, with x along a and y in the plane of a and b.", "The first three moduli are a polycrystal's, as Hill's means of Reuss's and Voigt's bounds, and they give the sound speeds and the Debye temperature. The hydrostatic bulk modulus is a single crystal's, in the limit of zero pressure. The minimum conductivity is Cahill's estimate of what vibrations alone would carry in the same solid fully disordered, at high temperature, and isn't the crystal's.", "An elastically stable crystal can still have unstable vibrations.", "The remaining notes are on the crystal's structure and ground state.", "The gap in r²SCAN is typically 20 to 30% too narrow, by our tests."], "values": {"bulk_modulus_GPa": 228, "shear_modulus_GPa": 97.6, "young_modulus_GPa": 256, "poisson_ratio": 0.31, "elastically_stable": true, "elastic_constants_GPa": {"C11": 421, "C12": 179, "C13": 140, "C33": 320, "C44": 79.4, "C66": 108, "C16": 23.3}, "density_g_per_cm3": 6.02, "hydrostatic_bulk_modulus_GPa": 225, "bulk_modulus_bounds_GPa": [225, 231], "shear_modulus_bounds_GPa": [95.1, 100], "universal_anisotropy_index": 0.3, "bulk_over_shear_modulus": 2.33, "young_moduli_along_x_y_z_GPa": [312, 312, 255], "linear_compressibilities_along_x_y_z_per_TPa": [1.18, 1.18, 2.1], "longitudinal_sound_speed_km_per_s": 7.71, "transverse_sound_speed_km_per_s": 4.03, "mean_sound_speed_km_per_s": 4.51, "debye_temperature_K": 613, "minimum_lattice_thermal_conductivity_W_per_m_K": 1.8}, "structure": {"origin_choice": 2, "cell": {"a": 4.873, "c": 10.594}, "sites": [["Zr", "4a", 0, 0.25, 0.125], ["Ge", "4b", 0, 0.25, 0.625], ["O", "16f", 0.1721, 0.0165, 0.2934]], "relaxed_in": "r²SCAN", "starting_structure": "a measured one from the Crystallography Open Database"}, "measured": ["The measured bulk modulus is 238 GPa, by x-ray diffraction under pressure, on a powder (Panchal et al., Journal of Physics: Condensed Matter, 2006).", "Crystals usually soften as they warm, so a modulus that is measured at room temperature tends to lie below the true one at 0 K."], "ground_state": {"method": "r²SCAN", "program": "dft", "energy_above_hull_meV_per_atom": 0, "magnetic_order": "none"}, "run_times": {"this_property": ["r²SCAN relaxation in a fixed cell for the elastic constants, 4 runs (12 atoms, 144 k-points, 5 steps): 12 to 16 s each on 16 vCPUs (AMD EPYC), summing to 55 s.", "r²SCAN relaxation in a fixed cell for the elastic constants (12 atoms, 144 k-points, 1 step): 16 s on 4 vCPUs (Intel Xeon).", "Together these used 16 vCPU-minutes."]}}